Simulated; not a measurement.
{"formula": "LuNbO4", "space_group": "C2/c", "property": "a calculation that gave no result", "of": {"calculation": "band gap's change with temperature"}, "method": {"name": "the non-adiabatic theory of Allen, Heine and Cardona, with r²SCAN's electrons and harmonic phonons from displaced atoms in a supercell", "program": "VASP 6.6.1, and our DFT code for the ground state and the response to a field"}, "notes": ["The remaining notes are on the crystal's structure and ground state.", "In a wide-gap oxide of Ti, V, Nb, Ta, Mo or W, the gap in r²SCAN is typically 0 to 15% below the measured edge of absorption, by our tests."], "structure": {"cell": {"a": 7.015, "b": 10.833, "c": 5.054, "beta": 132.18}, "sites": [["Lu", "4e", 0, 0.1282, 0.25], ["Nb", "4e", 0, 0.6098, 0.25], ["O", "8f", 0.1652, 0.2881, 0.6631], ["O", "8f", 0.2498, 0.0324, 0.7931]], "relaxed_in": "r²SCAN", "starting_structure": "a calculated one from the Materials Project"}, "ground_state": {"method": "r²SCAN", "program": "our DFT code", "energy_above_hull_meV_per_atom": 0, "magnetic_order": "none"}, "notes_on_the_results": {"notes": ["In VASP's runs for the vibrations, its electrons didn't reach self-consistency within our tolerance and number of steps."]}, "run_times": {"this_calculation": ["Our DFT code, r²SCAN single point (12 atoms, 75 k-points): 10 s on 4 vCPUs (AMD EPYC).", "Our DFT code, r²SCAN DFPT permittivity and Born charges with their ground state (12 atoms, 75 k-points, 144-point k-mesh for the field's response in a reduced basis): 2.7 min on 16 vCPUs (AMD EPYC).", "The learned potential PET-MAD, relaxation, and quasi-harmonic phonons in supercells (12-atom unit cell): 3.1 min on 4 vCPUs (Intel Xeon).", "The learned potential PET-OMat, relaxation, and quasi-harmonic phonons in supercells (12-atom unit cell): 2.8 min on 4 vCPUs (AMD EPYC)."]}}